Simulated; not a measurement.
{"formula": "Cs3TlV2Cl9", "space_group": "C2/m", "property": "magnetic ground state among collinear orders", "method": {"name": "r²SCAN+U+rVV10 (U = 1 eV on V)", "program": "dft", "known_error": "On oxides and halides with a U in our tests, it told rightly whether a magnet has a net moment or is an antiferromagnet in 158 of 184, missed measured ordered moments by 0.3 μB on average, and gave an order to 10 of 11 that really have none. Its competing phases and elements may have used any of our builds. Put on one zero, their energies agreed within 0.13 meV per atom in nine of ten, but about one magnetic run in fifty ended in another state."}, "notes": ["The moments are spins alone, and a site's is that within a sphere whose radius is about 0.4 of its atom's shortest bond.", "The values with spin–orbit coupling rest on a further run, with no atom moved and the spins started along c. All the others leave it out.", "In our tests on five chlorides and bromides, the gap in r²SCAN with a U was up to 1.5 eV too narrow.", "With a U, an order of the d orbitals can distort a crystal far more than it really does."], "caution": "Some of these results are doubtful; see the notes after them.", "structure": {"cell": {"a": 12.593, "b": 7.352, "c": 9.339, "beta": 90.4}, "sites": [["Cs", "2a", 0, 0, 0], ["Cs", "4i", 0.3321, 0, 0.3369], ["Tl", "2c", 0, 0, 0.5], ["V", "4i", 0.3355, 0, 0.852], ["Cl", "2b", 0, 0.5, 0], ["Cl", "4e", 0.25, 0.25, 0], ["Cl", "4i", 0.1813, 0, 0.7044], ["Cl", "8j", 0.0889, 0.2703, 0.297]], "relaxed_in": "r²SCAN+U+rVV10 (U = 1 eV on V)", "starting_structure": "a calculated one from the Alexandria database"}, "values": {"magnetic_order": "antiferromagnetic", "kind_of_order_is_decided_in_this_method": true, "net_moment_μB_per_formula_unit": 0.0, "site_moments_μB": {"V": [2.11, -2.11]}, "with_spin_orbit": {"sizes_of_spin_moments_μB": {"V": 2.11}}, "without_it_on_the_same_k_points": {"sizes_of_spin_moments_μB": {"V": 2.11}}, "list_of_orders": [{"order": "spins opposed in 1/3 of the V–V pairs at 5.06 Å and 2/3 at 7.81 Å", "energy_meV_per_magnetic_atom": -3.1}, {"order": "spins opposed in 1/3 of the V–V pairs at 5.06 Å and 1/3 at 7.81 Å", "energy_meV_per_magnetic_atom": -2.9}, {"order": "the ground state's order (spins opposed in 2/3 of the V–V pairs at 5.06 Å and 1/3 at 7.81 Å)", "energy_meV_per_magnetic_atom": -2.8}, {"order": "spins opposed in 2/3 of the V–V pairs at 5.06 Å and 2/3 at 7.81 Å", "energy_meV_per_magnetic_atom": -2.3}, {"order": "parallel spins", "energy_meV_per_magnetic_atom": 0}, {"order": "spins opposed in all of the V–V pairs at 5.06 Å and all at 7.81 Å", "energy_meV_per_magnetic_atom": 29}]}, "ground_state": {"method": "r²SCAN+U+rVV10", "program": "dft", "energy_above_hull_meV_per_atom": 49}, "notes_on_the_results": {"notes": ["By their coarse meshes of k-points, the list's energies can be several meV off.", "The crystal's relaxation began in space group P-3m1 with 15 atoms in the primitive cell, and didn't keep that symmetry.", "Spins are parallel out to 4.97 Å, and opposed in all of the V–V pairs at 5.09 Å and in all at 7.29 Å. The pairs that Cl bridges at over 140° are V–Cl–V at 4.97 Å (180°), all parallel; and V–Cl–V at 5.09 Å (180°), all opposed.", "This is the lowest state found from 11 collinear starts. The list's distances and energies, per V, are from rougher runs with fewer k-points, on the structure relaxed from parallel spins. With the two compared states relaxed and with the full k-points, this state lies 8.4 meV per V below parallel spins. The order that is lowest in the list has no final run to set against this one, so the pattern of the opposed spins is in doubt. The list leaves out further states, from −0.6 up.", "The starting structure's symmetry leaves electrons in a partly filled degenerate level, which this order's lower symmetry splits. Parallel spins weren't found with the same distortion, so the small difference between the two may hold more than a coupling of the spins.", "The electrons with a U may settle in several states, and this is the lowest that a search found in this cell. The orbitals with a U have less symmetry than the starting structure, and the atoms were free to follow."]}}